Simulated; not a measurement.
{"formula": "NbFeRu2", "space_group": "Fm-3m", "property": "magnetocrystalline anisotropy and orbital moments", "method": {"name": "r²SCAN with spin–orbit coupling, by second variation with a local stand-in for r²SCAN's exchange–correlation kernel in the spins' response", "program": "dft", "known_error": "We haven't tested its orbital moments against measurements."}, "notes": ["Orbital moments are means over a site's atoms, within atomic spheres, in second variation, and positive where parallel to the atom's spin.", "The finest k-mesh has 729 points, with 45 empty bands and a smearing of 0.1 eV.", "The remaining notes are on the crystal's structure and ground state.", "r²SCAN can give a metal moments that are too large, or that the real one lacks, and can choose the wrong order."], "caution": "The crystal's structure or ground state is in some doubt; see the notes after the results.", "structure": {"cell": {"a": 6.153}, "sites": [["Nb", "4a", 0, 0, 0], ["Fe", "4b", 0.5, 0.5, 0.5], ["Ru", "8c", 0.25, 0.25, 0.25]], "relaxed_in": "r²SCAN", "starting_structure": "a calculated one from the Alexandria database"}, "values": {"anisotropy_constant_MJ_per_m3": null, "spin_magnetisation_T": 0.96, "orbital_moments_μB": {"spins along a": {"Nb": -0.004, "Fe": 0.059, "Ru": 0.027}}}, "ground_state": {"method": "r²SCAN", "program": "dft", "energy_above_hull_meV_per_atom": 0, "magnetic_order": "ferromagnetic"}, "notes_on_the_results": {"notes": ["Spin–orbit coupling is added to the collinear state by second variation. In r²SCAN the spin moments within atomic spheres are Nb −0.04, Fe 3.47, Ru 0.72 μB.", "The crystal and its order are cubic, so to second order in the coupling no direction is favoured. The fourth-order constant that is left isn't calculated. In a metal it is usually some hundredths of a MJ/m³, but can be much more where an atom has a large orbital moment.", "The remaining notes are on the crystal's structure and ground state.", "The ground state leaves out spin–orbit coupling, which is strong on Ru, and can change or remove the moments, and with them the order and any gap."]}, "run_times": {"this_property": ["r²SCAN single point with force-theorem magnetic anisotropy (4 atoms, 9×9×9 k-mesh, spin-polarised): 23 s on 4 vCPUs (Intel Xeon)."]}}